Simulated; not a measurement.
{"material": "WN on 6H-SiC(0001)", "family": "contacts to silicon carbide", "design": {"semiconductor": "6H-SiC", "face": "(0001)", "contact": "WN"}, "name": "WN on 6H-SiC(0001)", "semiconductor": "6H-SiC", "semiconductor_face": "(0001)", "contact": "WN", "contact_structure": "WC type", "contact_space_group": "P-6m2", "spin": "none, so any magnetic order is left out", "terminating_element": null, "segregated_element": null, "method": "Periodic cells of alternating semiconductor and contact, each with two interfaces and its own orientation of the contact, which takes the strain. The learned potential PET-MAD chose each cell's endings and arrangement. Our DFT code then relaxed all but the semiconductor's middle in r²SCAN (PAW, 480 eV). A barrier joins r²SCAN's Fermi level to the bulk's HSE06 band edges through the electrostatic potential in that middle, with spin–orbit coupling in the valence edge. It is the named face's, and the interface energy is the mean of that face's and the opposite one's. The interface energy is against the bulk semiconductor and the strained contact, whose strain energy is the learned potential's, at the chemical potentials given, which are in the middle of any range that is left free, and against the pure element for any added atoms. That with no reservoir has each cell at the potentials that favour it least, of those that the two crystals allow. A relaxation has settled once its forces are under 0.12 eV/Å and the next step promises under 0.03 eV, or once they are under 0.35 eV/Å and two steps have gained under 0.03 eV.", "check_against_measurements": {"summary": "This method failed its comparison with measurements on such contacts. Against 8 published barriers of cleanly laid or reacted contacts on bare 6H-SiC, it was 0.39 eV off (root mean square), and 0.18 eV too high on average. Seven more, on oxygen-covered 3C-SiC, were 0.71 eV too low. Over all 15, the difference between two contacts was 0.51 eV off, which is worse than the 0.41 eV of predicting none, and had the right sign in only 12 of 23 pairs that differ by 0.2 eV or more. Most compounds, and interface energies, are unchecked. The calculated gaps are 0.11 to 0.14 eV under the measured ones in Hara's thesis (Kyoto University). So these values are this method's, and aren't known to be a real contact's.", "properties": {}}, "notes": ["with one cell, the barrier is that of the arrangement found, and another search could give a different one", "on this polar face the barrier is rough, as the potential's slope in the semiconductor's middle is followed in a straight line to the face", "every interface is clean and at 0 K; the search lets the outer 3 to 4 Å of each crystal mix, which for a reactive metal can take up most or all of the contact, as that may be only 11 Å thick", "the search is short and can miss the lowest arrangement, and the barriers have no image lowering or band bending", "the k-mesh is shifted to leave out the zone's centre, so states at a band's very edge aren't sampled; a negative barrier means that the Fermi level lies in the band, and its size is rough", "VASP supplied the band edges' small steps from the k-mesh to the true extrema, and the spin–orbit shift", "the search could add or remove outer atoms, so the element that meets the contact needn't be the one that usually ends this face"], "electron_barrier_eV": 0.58, "hole_barrier_eV": 2.33, "hse06_band_gap_eV": 2.91, "interface_energy_J_per_m2": 0.35, "interface_energy_with_no_reservoir_J_per_m2": 0.85, "values_are": "means over the cells", "cells_without_a_result": 0, "barrier_standard_error_eV": 0.27, "barrier_standard_error_is": "from the 0.27 eV by which such a contact's cells usually scatter", "chemical_potentials_against_the_elements_eV": {"Si": -0.36, "C": -0.36, "W": -0.16, "N": -0.16}, "cells": [{"contact_face": "(10-11)", "contact_strains_percent": [1.1, -0.2], "area_angstrom2": 65.6, "formula": "C72N44Si80W36", "electron_barrier_eV": 0.58, "hole_barrier_eV": 2.33, "interface_energy_J_per_m2": 0.35, "rough_electron_barrier_at_the_opposite_face_eV": 1.5, "k_mesh": [4, 4, 1], "largest_force_eV_per_angstrom": 0.206, "relaxation_settled": true, "thickest_mixed_layer_angstrom": 0.0, "contact_atoms": 80, "contact_atoms_over_3.6_angstrom_from_the_semiconductors": 56, "structure_from_the_learned_potential": {"lattice_angstrom": [[-1.538, 7.993, 0.0], [-7.692, -2.664, 0.0], [2.097, 2.861, 37.471]], "species": ["N", "N", "N", "N", "N", "N", "W", "W", "W", "W", "W", "W", "N", "N", "N", "N", "N", "N", "W", "W", "W", "W", "N", "N", "Si", "Si", "Si", "Si", "Si", "Si", "Si", "Si", "C", "C", "C", "C", "C", "C", "C", "C", "Si", "Si", "Si", "Si", "Si", "Si", "Si", "Si", "C", "C", "C", "C", "C", "C", "C", "C", "Si", "Si", "Si", "Si", "Si", "Si", "Si", "Si", "C", "C", "C", "C", "C", "C", "C", "C", "Si", "Si", "Si", "Si", "Si", "Si", "Si", "Si", "C", "C", "C", "C", "C", "C", "C", "C", "Si", "Si", "Si", "Si", "Si", "Si", "Si", "Si", "C", "C", "C", "C", "C", "C", "C", "C", "Si", "Si", "Si", "Si", "Si", "Si", "Si", "Si", "C", "C", "C", "C", "C", "C", "C", "C", "Si", "Si", "Si", "Si", "Si", "Si", "Si", "Si", "C", "C", "C", "C", "C", "C", "C", "C", "Si", "Si", "Si", "Si", "Si", "Si", "Si", "Si", "C", "C", "C", "C", "C", "C", "C", "C", "Si", "Si", "Si", "Si", "Si", "Si", "Si", "Si", "C", "C", "C", "C", "C", "C", "C", "C", "Si", "Si", "Si", "Si", "Si", "Si", "Si", "Si", "N", "N", "N", "N", "N", "N", "W", "W", "W", "N", "N", "N", "N", "N", "N", "W", "W", "W", "W", "W", "N", "N", "N", "N", "N", "N", "W", "W", "W", "W", "W", "W", "N", "N", "N", "N", "N", "N", "W", "W", "W", "W", "W", "W", "N", "N", "N", "N", "N", "N", "W", "W", "W", "W", "W", "W"], "cartesian_positions_angstrom": [[-7.5, -1.114, -16.387], [-3.418, 5.955, -16.37], [-5.438, 2.414, -16.338], [-1.579, 3.805, -16.354], [-7.235, 4.665, -16.359], [-3.654, 0.19, -16.327], [-1.466, 0.084, -16.037], [-5.366, -1.213, -16.025], [-1.264, 5.978, -16.017], [-3.272, 2.383, -15.979], [-7.065, 1.111, -15.91], [-5.009, 4.596, -15.866], [-2.036, 1.42, -14.66], [-3.64, 3.805, -14.585], [-7.722, 2.58, -14.601], [-5.868, 0.12, -14.597], [-1.688, 7.482, -14.592], [-5.728, 5.978, -14.55], [-1.608, 3.986, -14.108], [-3.6, 0.087, -14.114], [-7.628, -1.051, -14.074], [-7.352, 4.684, -14.056], [-3.378, 1.628, -12.576], [-6.126, 1.807, -12.51], [-1.65, 6.047, -12.399], [-3.47, 3.462, -12.388], [-4.022, 6.547, -12.344], [-7.593, 0.902, -12.297], [-5.936, 3.529, -12.28], [-1.712, 0.919, -12.259], [-5.961, -1.534, -12.245], [-4.837, 0.815, -12.016], [-4.574, 6.261, -10.476], [-1.525, 6.182, -10.446], [-3.107, 3.538, -10.429], [-7.713, 0.868, -10.391], [-6.152, -1.776, -10.385], [-6.143, 3.589, -10.365], [-1.548, 0.905, -10.364], [-4.645, 0.857, -10.205], [-7.694, 4.43, -9.803], [-1.567, 4.413, -9.806], [-4.604, 4.47, -9.793], [-3.048, 7.109, -9.774], [-7.693, -0.886, -9.763], [-3.093, 1.788, -9.73], [-6.187, 1.798, -9.728], [-4.594, -0.921, -9.727], [-1.549, 4.438, -7.895], [-7.702, 4.438, -7.893], [-4.611, 4.455, -7.889], [-3.068, 7.105, -7.881], [-7.688, -0.888, -7.874], [-3.074, 1.782, -7.852], [-6.172, 1.786, -7.852], [-4.603, -0.914, -7.85], [-3.076, 5.329, -7.245], [-7.71, 2.668, -7.24], [-7.688, -2.663, -7.241], [-4.62, 2.675, -7.24], [-1.535, 2.669, -7.237], [-6.15, -0.0, -7.237], [-6.157, 5.312, -7.235], [-3.07, -0.003, -7.234], [-6.151, -0.0, -5.344], [-7.7, 2.666, -5.345], [-3.075, -0.001, -5.343], [-4.617, 2.668, -5.345], [-6.157, 5.322, -5.342], [-0.001, 0.001, -5.346], [-1.536, 2.667, -5.343], [-3.079, 5.329, -5.348], [-7.691, -0.887, -4.72], [-1.541, 4.442, -4.718], [-4.614, -0.891, -4.721], [-6.156, 1.778, -4.723], [-7.695, 4.439, -4.718], [-3.076, 7.105, -4.72], [-3.076, 1.778, -4.721], [-4.616, 4.441, -4.719], [-7.692, -0.888, -2.831], [-1.538, 4.441, -2.831], [-4.615, -0.888, -2.831], [-6.153, 1.776, -2.831], [-7.692, 4.441, -2.831], [-3.077, 7.105, -2.831], [-3.077, 1.776, -2.831], [-4.615, 4.441, -2.831], [-1.538, 0.888, -2.204], [-3.077, 3.553, -2.204], [-6.153, -1.776, -2.204], [-7.692, 0.888, -2.204], [-1.538, 6.217, -2.204], [-4.615, 6.217, -2.204], [-4.615, 0.888, -2.204], [-6.153, 3.553, -2.204], [-1.538, 0.888, -0.317], [-3.077, 3.553, -0.317], [-6.153, -1.776, -0.317], [-7.692, 0.888, -0.317], [-1.538, 6.217, -0.317], [-4.615, 6.217, -0.317], [-4.615, 0.888, -0.317], [-6.153, 3.553, -0.317], [-6.153, 0.0, 0.314], [-7.692, 2.664, 0.314], [-3.077, 0.0, 0.314], [-4.615, 2.664, 0.314], [-6.153, 5.329, 0.314], [0.0, 0.0, 0.314], [-1.538, 2.664, 0.314], [-3.077, 5.329, 0.314], [-6.153, 0.0, 2.206], [-7.692, 2.664, 2.206], [-3.077, 0.0, 2.206], [-4.615, 2.664, 2.206], [-6.153, 5.329, 2.206], [0.0, 0.0, 2.206], [-1.538, 2.664, 2.206], [-3.077, 5.329, 2.206], [-1.538, 0.888, 2.831], [-3.077, 3.553, 2.831], [-6.153, -1.776, 2.831], [-7.692, 0.888, 2.831], [-1.538, 6.217, 2.831], [-4.615, 6.217, 2.831], [-4.615, 0.888, 2.831], [-6.153, 3.553, 2.831], [-1.531, 0.895, 4.718], [-3.07, 3.562, 4.716], [-6.16, -1.781, 4.736], [-7.685, 0.88, 4.728], [-1.532, 6.211, 4.722], [-4.618, 6.225, 4.72], [-4.62, 0.892, 4.725], [-6.16, 3.551, 4.73], [-7.691, -0.888, 5.374], [-1.521, 4.434, 5.35], [-4.626, -0.886, 5.344], [-6.162, 1.773, 5.357], [-7.698, 4.436, 5.366], [-3.066, 7.111, 5.32], [-3.073, 1.785, 5.32], [-4.616, 4.443, 5.324], [-3.058, 7.118, 7.193], [-3.075, 1.782, 7.194], [-4.608, 4.435, 7.204], [-1.509, 4.432, 7.252], [-4.629, -0.887, 7.249], [-6.169, 1.775, 7.267], [-7.704, 4.442, 7.29], [-7.698, -0.881, 7.306], [-3.053, 5.341, 7.777], [-3.057, 0.009, 7.778], [-4.614, 2.646, 7.822], [-6.139, 5.313, 7.833], [-1.576, 2.66, 7.898], [-6.159, 0.019, 7.927], [-0.023, 0.005, 7.922], [-7.683, 2.673, 7.948], [-3.023, 5.358, 9.617], [-3.046, -0.002, 9.63], [-4.607, 2.639, 9.687], [-6.123, 5.303, 9.754], [-1.662, 2.653, 9.83], [-0.089, 0.029, 9.874], [-7.7, 2.727, 9.918], [-6.18, 0.036, 9.886], [-4.532, -0.889, 10.155], [-4.477, 4.398, 10.174], [-1.576, 4.463, 10.364], [-3.176, 7.041, 10.395], [-7.801, -0.815, 10.429], [-3.231, 1.659, 10.431], [-7.728, 4.588, 10.469], [-6.086, 2.019, 10.647], [-3.997, 1.115, 11.969], [-3.781, 6.678, 11.982], [-5.868, 3.259, 12.018], [-7.507, 5.473, 12.031], [-1.831, 4.546, 12.037], [-7.69, -0.369, 12.074], [-5.45, 5.311, 12.171], [-5.676, -0.329, 12.223], [-1.983, 4.516, 13.775], [-4.348, -1.064, 13.755], [-4.106, 4.692, 13.788], [-6.069, 1.141, 13.785], [-2.31, 2.443, 13.881], [-0.54, 0.164, 13.881], [-7.975, 3.3, 13.922], [-3.723, 6.796, 13.911], [-3.958, 1.082, 13.915], [-5.905, 3.199, 13.951], [-7.946, -0.428, 14.0], [-7.706, 5.364, 14.044], [-2.724, 0.246, 15.556], [-4.516, 2.491, 15.564], [-6.569, -1.106, 15.572], [-6.319, 4.71, 15.595], [-8.339, 1.109, 15.603], [-2.472, 6.017, 15.619], [-6.193, 1.045, 15.869], [-8.017, 3.25, 15.934], [-2.372, 2.41, 15.932], [-0.584, 0.152, 15.918], [-4.174, 4.628, 15.884], [-4.406, -1.142, 15.861], [-4.902, 0.299, 17.402], [-6.687, 2.501, 17.436], [-1.054, 1.622, 17.448], [-8.487, 4.731, 17.451], [-2.866, 3.852, 17.436], [-4.647, 6.076, 17.435], [-8.36, 1.119, 17.762], [-2.494, 6.001, 17.76], [-4.536, 2.474, 17.742], [-2.746, 0.228, 17.737], [-6.303, 4.698, 17.75], [-6.575, -1.1, 17.728], [-7.057, 0.351, 19.278], [-1.154, 5.254, 19.308], [-3.198, 1.717, 19.296], [-2.965, 7.453, 19.309], [-4.998, 3.937, 19.339], [-6.79, 6.154, 19.288], [-2.85, 3.87, 19.616], [-4.615, 6.083, 19.634], [-6.687, 2.543, 19.626], [-4.897, 0.317, 19.566], [-8.497, 4.74, 19.605], [-1.059, 1.594, 19.608]]}, "structure_relaxed_in_r2scan": {"lattice_angstrom": [[-1.538, 7.993, 0.0], [-7.692, -2.664, 0.0], [2.139, 2.767, 37.564]], "species": ["N", "N", "N", "N", "N", "N", "W", "W", "W", "W", "W", "W", "N", "N", "N", "N", "N", "N", "W", "W", "W", "W", "N", "N", "Si", "Si", "Si", "Si", "Si", "Si", "Si", "Si", "C", "C", "C", "C", "C", "C", "C", "C", "Si", "Si", "Si", "Si", "Si", "Si", "Si", "Si", "C", "C", "C", "C", "C", "C", "C", "C", "Si", "Si", "Si", "Si", "Si", "Si", "Si", "Si", "C", "C", "C", "C", "C", "C", "C", "C", "Si", "Si", "Si", "Si", "Si", "Si", "Si", "Si", "C", "C", "C", "C", "C", "C", "C", "C", "Si", "Si", "Si", "Si", "Si", "Si", "Si", "Si", "C", "C", "C", "C", "C", "C", "C", "C", "Si", "Si", "Si", "Si", "Si", "Si", "Si", "Si", "C", "C", "C", "C", "C", "C", "C", "C", "Si", "Si", "Si", "Si", "Si", "Si", "Si", "Si", "C", "C", "C", "C", "C", "C", "C", "C", "Si", "Si", "Si", "Si", "Si", "Si", "Si", "Si", "C", "C", "C", "C", "C", "C", "C", "C", "Si", "Si", "Si", "Si", "Si", "Si", "Si", "Si", "C", "C", "C", "C", "C", "C", "C", "C", "Si", "Si", "Si", "Si", "Si", "Si", "Si", "Si", "N", "N", "N", "N", "N", "N", "W", "W", "W", "N", "N", "N", "N", "N", "N", "W", "W", "W", "W", "W", "N", "N", "N", "N", "N", "N", "W", "W", "W", "W", "W", "W", "N", "N", "N", "N", "N", "N", "W", "W", "W", "W", "W", "W", "N", "N", "N", "N", "N", "N", "W", "W", "W", "W", "W", "W"], "cartesian_positions_angstrom": [[-7.506, -1.104, -16.407], [-3.442, 5.96, -16.386], [-5.443, 2.413, -16.361], [-1.588, 3.784, -16.37], [-7.239, 4.673, -16.404], [-3.681, 0.172, -16.386], [-1.491, 0.064, -16.075], [-5.394, -1.225, -16.049], [-1.266, 5.961, -16.045], [-3.258, 2.358, -16.018], [-7.073, 1.108, -15.93], [-5.008, 4.591, -15.89], [-2.055, 1.364, -14.698], [-3.655, 3.801, -14.653], [-7.692, 2.56, -14.646], [-5.889, 0.124, -14.626], [-1.666, 7.491, -14.672], [-5.745, 5.983, -14.611], [-1.648, 4.1, -14.068], [-3.658, 0.124, -14.16], [-7.657, -1.049, -14.124], [-7.317, 4.652, -14.136], [-3.276, 1.705, -12.59], [-6.092, 1.78, -12.516], [-1.67, 6.13, -12.372], [-3.439, 3.513, -12.313], [-4.052, 6.598, -12.364], [-7.61, 0.944, -12.301], [-5.898, 3.524, -12.3], [-1.669, 0.895, -12.229], [-6.345, -1.967, -12.224], [-4.726, 0.864, -12.06], [-4.564, 6.27, -10.457], [-1.526, 6.187, -10.421], [-3.108, 3.55, -10.395], [-7.709, 0.884, -10.396], [-6.161, -1.785, -10.386], [-6.137, 3.591, -10.379], [-1.536, 0.917, -10.343], [-4.63, 0.861, -10.242], [-7.687, 4.411, -9.778], [-1.563, 4.425, -9.791], [-4.608, 4.479, -9.782], [-3.046, 7.114, -9.758], [-7.699, -0.867, -9.752], [-3.083, 1.79, -9.726], [-6.174, 1.8, -9.751], [-4.583, -0.912, -9.758], [-1.544, 4.437, -7.882], [-7.695, 4.437, -7.875], [-4.612, 4.462, -7.879], [-3.06, 7.107, -7.867], [-7.684, -0.885, -7.866], [-3.076, 1.783, -7.848], [-6.159, 1.786, -7.862], [-4.608, -0.909, -7.864], [-3.073, 5.33, -7.242], [-7.7, 2.661, -7.243], [-7.682, -2.661, -7.238], [-4.617, 2.68, -7.244], [-1.535, 2.67, -7.235], [-6.148, 0.002, -7.244], [-6.154, 5.32, -7.235], [-3.067, -0.003, -7.243], [-6.149, -0.0, -5.345], [-7.693, 2.666, -5.344], [-3.076, -0.003, -5.344], [-4.615, 2.672, -5.345], [-6.156, 5.328, -5.34], [0.005, 0.002, -5.342], [-1.534, 2.666, -5.34], [-3.074, 5.33, -5.343], [-7.689, -0.888, -4.722], [-1.537, 4.443, -4.721], [-4.614, -0.889, -4.721], [-6.151, 1.778, -4.725], [-7.691, 4.439, -4.72], [-3.073, 7.105, -4.723], [-3.077, 1.778, -4.726], [-4.615, 4.444, -4.722], [-7.692, -0.888, -2.831], [-1.538, 4.441, -2.831], [-4.615, -0.888, -2.831], [-6.153, 1.776, -2.831], [-7.692, 4.441, -2.831], [-3.077, 7.105, -2.831], [-3.077, 1.776, -2.831], [-4.615, 4.441, -2.831], [-1.538, 0.888, -2.204], [-3.077, 3.553, -2.204], [-6.153, -1.776, -2.204], [-7.692, 0.888, -2.204], [-1.538, 6.217, -2.204], [-4.615, 6.217, -2.204], [-4.615, 0.888, -2.204], [-6.153, 3.553, -2.204], [-1.538, 0.888, -0.317], [-3.077, 3.553, -0.317], [-6.153, -1.776, -0.317], [-7.692, 0.888, -0.317], [-1.538, 6.217, -0.317], [-4.615, 6.217, -0.317], [-4.615, 0.888, -0.317], [-6.153, 3.553, -0.317], [-6.153, 0.0, 0.314], [-7.692, 2.664, 0.314], [-3.077, 0.0, 0.314], [-4.615, 2.664, 0.314], [-6.153, 5.329, 0.314], [0.0, 0.0, 0.314], [-1.538, 2.664, 0.314], [-3.077, 5.329, 0.314], [-6.153, 0.0, 2.206], [-7.692, 2.664, 2.206], [-3.077, 0.0, 2.206], [-4.615, 2.664, 2.206], [-6.153, 5.329, 2.206], [0.0, 0.0, 2.206], [-1.538, 2.664, 2.206], [-3.077, 5.329, 2.206], [-1.538, 0.888, 2.831], [-3.077, 3.553, 2.831], [-6.153, -1.776, 2.831], [-7.692, 0.888, 2.831], [-1.538, 6.217, 2.831], [-4.615, 6.217, 2.831], [-4.615, 0.888, 2.831], [-6.153, 3.553, 2.831], [-1.531, 0.895, 4.72], [-3.071, 3.558, 4.716], [-6.16, -1.778, 4.733], [-7.687, 0.882, 4.728], [-1.536, 6.21, 4.722], [-4.618, 6.225, 4.72], [-4.62, 0.895, 4.723], [-6.164, 3.555, 4.726], [-7.69, -0.886, 5.377], [-1.525, 4.432, 5.356], [-4.625, -0.881, 5.343], [-6.162, 1.779, 5.356], [-7.705, 4.44, 5.362], [-3.068, 7.112, 5.33], [-3.072, 1.783, 5.33], [-4.616, 4.442, 5.324], [-3.064, 7.116, 7.204], [-3.075, 1.777, 7.203], [-4.608, 4.437, 7.197], [-1.516, 4.429, 7.256], [-4.631, -0.878, 7.239], [-6.165, 1.786, 7.257], [-7.713, 4.446, 7.272], [-7.696, -0.879, 7.31], [-3.059, 5.34, 7.798], [-3.062, 0.004, 7.807], [-4.608, 2.652, 7.83], [-6.146, 5.318, 7.813], [-1.577, 2.652, 7.917], [-6.159, 0.036, 7.929], [-0.027, 0.005, 7.935], [-7.687, 2.681, 7.934], [-3.038, 5.348, 9.638], [-3.066, -0.024, 9.656], [-4.603, 2.642, 9.689], [-6.148, 5.3, 9.702], [-1.656, 2.64, 9.851], [-0.085, 0.024, 9.893], [-7.71, 2.734, 9.888], [-6.196, 0.084, 9.878], [-4.571, -0.906, 10.171], [-4.503, 4.397, 10.204], [-1.575, 4.453, 10.35], [-3.186, 7.028, 10.439], [-7.792, -0.824, 10.456], [-3.244, 1.638, 10.468], [-7.722, 4.574, 10.468], [-6.106, 2.023, 10.595], [-3.964, 1.063, 12.033], [-3.753, 6.622, 12.042], [-5.876, 3.13, 12.07], [-7.439, 5.356, 12.076], [-1.747, 4.487, 12.039], [-7.619, -0.507, 12.13], [-5.376, 5.222, 12.274], [-5.588, -0.451, 12.312], [-1.905, 4.431, 13.757], [-4.314, -1.165, 13.824], [-4.033, 4.589, 13.836], [-6.088, 1.051, 13.833], [-2.274, 2.377, 13.939], [-0.501, 0.076, 13.948], [-7.949, 3.214, 13.991], [-3.676, 6.7, 13.988], [-3.935, 1.001, 13.978], [-5.873, 3.105, 13.992], [-7.889, -0.496, 14.045], [-7.656, 5.272, 14.076], [-2.692, 0.147, 15.601], [-4.483, 2.398, 15.63], [-6.539, -1.2, 15.62], [-6.3, 4.578, 15.606], [-8.321, 1.037, 15.685], [-2.417, 5.93, 15.689], [-6.144, 0.961, 15.905], [-7.981, 3.17, 16.007], [-2.326, 2.341, 15.977], [-0.533, 0.083, 15.978], [-4.125, 4.553, 15.929], [-4.353, -1.23, 15.894], [-4.86, 0.199, 17.444], [-6.659, 2.4, 17.521], [-1.025, 1.547, 17.521], [-8.457, 4.655, 17.52], [-2.825, 3.782, 17.507], [-4.622, 5.983, 17.498], [-8.309, 1.022, 17.828], [-2.477, 5.935, 17.824], [-4.516, 2.4, 17.811], [-2.698, 0.111, 17.766], [-6.22, 4.578, 17.806], [-6.565, -1.173, 17.8], [-7.007, 0.272, 19.357], [-1.11, 5.177, 19.36], [-3.17, 1.618, 19.335], [-2.915, 7.36, 19.417], [-4.946, 3.87, 19.436], [-6.757, 6.059, 19.326], [-2.811, 3.789, 19.68], [-4.573, 5.989, 19.712], [-6.648, 2.457, 19.684], [-4.872, 0.215, 19.633], [-8.464, 4.649, 19.682], [-1.048, 1.471, 19.674]]}}], "notes_on_the_results": {"notes": ["the search could add or remove atoms at the chemical potentials given, as if from a reservoir, and the interface energy includes what that gained; had the two crystals been their only source, with pure elements left over, the same cells would give 0.85 J/m², or less if those elements reacted in turn"]}, "run_times": ["structure search with the learned potential PET-MAD, 7 runs (87 to 232 atoms): 471 to 1,569 s each on 16 vCPUs (AMD EPYC).", "r²SCAN relaxation in our DFT code (232 atoms): 588 s on 16 vCPUs (AMD EPYC).", "r²SCAN single point in our DFT code (232 atoms): 976 s on 16 vCPUs (AMD EPYC)."]}